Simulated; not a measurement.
{"formula": "AsS2", "space_group": "P2_1", "property": "relaxed structure and formation energy", "method": {"name": "r²SCAN+rVV10", "program": "dft", "known_error": "On crystals of molecules or chains in our tests, it missed measured formation enthalpies by 0.07 eV per atom and volumes by 3% on average. Its competing phases and elements may have used one too. Put on one zero, their energies agreed within 0.13 meV per atom in nine of ten, but about one magnetic run in fifty ended in another state."}, "notes": ["A learned potential took the relaxation's first steps, and DFT finished it. No distortion of lower symmetry was looked for, except any that an order of spins or orbitals brings, so the crystal may be unstable against one.", "The hull is built from a list of measured and predicted phases of these elements, in the same method. Most of those were relaxed by a learned potential and then loosely by DFT, which in a few left the potential's cell as it was.", "A label such as As1 counts that element's sites, in the structure's order.", "The formation energy is relative to grey As and orthorhombic S₈.", "The gap in r²SCAN+rVV10 is typically 20 to 30% too narrow, by our tests."], "values": {"formation_energy_eV_per_atom": -0.125, "energy_above_hull_meV_per_atom": 18, "cohesive_energy_eV_per_atom": 3.2, "band_gap_eV": 1.43, "gap_is_direct": true, "least_direct_gap_eV": 1.43, "density_g_per_cm3": 3.39, "volume_Å3_per_atom": 22.7, "magnetic_order": "none", "dimensions_of_bonding": 1, "is_polar": true, "nearest_neighbours_Å": {"S–S": 2.05, "As–S": 2.24}, "neighbours": {"As1, As2, As3 and As4": "3 S at 2.24 to 2.34 Å [AsS₃ trigonal pyramid]", "S1, S2, S5 and S6": "2 As at 2.24 to 2.33 Å (89 to 102° apart)", "S3, S4, S7 and S8": "1 S at 2.05 Å and 1 As at 2.32 to 2.34 Å (S–S–As 107 to 110°)"}, "lowest_mixture_of_other_formulas": [{"formula": "As2S3", "space_group": "P2_1/c", "share_of_atoms": 0.833, "formation_energy_eV_per_atom": -0.172, "structure_is_from": "the Materials Project"}, {"formula": "S", "share_of_atoms": 0.167}], "energy_above_that_mixture_meV_per_atom": 18}, "structure": {"cell": {"a": 7.154, "b": 10.007, "c": 7.922, "beta": 106.16}, "sites": [["As", "2a", 0.0355, 0, 0.3759], ["As", "2a", 0.1107, 0.5092, 0.1562], ["As", "2a", 0.2676, 0.2839, 0.9375], ["As", "2a", 0.4055, 0.2906, 0.4684], ["S", "2a", 0.0509, 0.2848, 0.6594], ["S", "2a", 0.0532, 0.2877, 0.1117], ["S", "2a", 0.237, 0.9742, 0.6592], ["S", "2a", 0.2693, 0.0007, 0.2194], ["S", "2a", 0.3186, 0.5054, 0.9783], ["S", "2a", 0.3191, 0.5065, 0.4359], ["S", "2a", 0.3616, 0.7885, 0.6858], ["S", "2a", 0.3957, 0.8154, 0.2457]], "relaxed_in": "r²SCAN+rVV10", "before_relaxation": {"source": "a calculated one from the Materials Project", "space_group": "P2_1", "cell": {"a": 7.338, "b": 10.26, "c": 8.092, "beta": 106.51}, "sites": [["As", "2a", 0.0415, 0, 0.3758], ["As", "2a", 0.1131, 0.5093, 0.1574], ["As", "2a", 0.2608, 0.2926, 0.9373], ["As", "2a", 0.4084, 0.2997, 0.4692], ["S", "2a", 0.0507, 0.2919, 0.6643], ["S", "2a", 0.0573, 0.2935, 0.1103], ["S", "2a", 0.2355, 0.9725, 0.6534], ["S", "2a", 0.2692, 0.0038, 0.2255], ["S", "2a", 0.3113, 0.5083, 0.9809], ["S", "2a", 0.3174, 0.5086, 0.4313], ["S", "2a", 0.3642, 0.7946, 0.6789], ["S", "2a", 0.399, 0.8262, 0.2511]]}}, "notes_on_the_results": {"notes": ["Through their 3 S, As1 and As4 each share a corner with 1 As (As–S–As 102°). Through their 3 S, As2 and As3 each share an edge with 1 As, and a corner with 1 As (As–S–As 102°).", "The strongest bonds, judged by their lengths, form chains, and the shortest contact between those is As–S at 3.16 Å.", "Another structure of this formula, one from OQMD in space group C2, whose strongest bonds, judged by their lengths, form layers, lies 3 meV per atom below the crystal, which counts as a tie, and its volume is about 3% larger.", "No moments survive from a start with parallel spins.", "The band gap is direct, at Γ."]}, "run_times": {"relaxation_and_ground_state": ["r²SCAN+rVV10 single point (24 atoms, 20 k-points, spin-polarised): 16 s on 16 vCPUs (AMD EPYC).", "r²SCAN+rVV10 relaxation, 2 runs (24 atoms): 21 s (72 k-points, 2 steps) and 28 s (20 k-points, 10 steps) on 16 vCPUs (AMD EPYC).", "r²SCAN+rVV10 single point with band energies, 2 runs (24 atoms, 20 k-points): 10 s (bands at 5 k-points) and 33 s (bands at 69 k-points) on 16 vCPUs (AMD EPYC).", "Together these used 29 vCPU-minutes."]}}